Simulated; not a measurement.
{"formula": "MgRh3B", "space_group": "P6_3/mmc", "property": "Bader charges", "method": {"name": "r²SCAN, with Bader's analysis of the density", "program": "our DFT code", "known_error": "In our tests on over 100 crystals, our DFT code's and VASP's mean charges of an element differed by 0.01 e in the median, and by about 0.3 e at most, in perchlorates, where our DFT code's match a calculation with all the electrons."}, "notes": ["A Bader charge is not an oxidation state: in a salt it's usually smaller, and in an alloy it also counts how the atoms share the space.", "Our own script averages the atoms' charges, and gives any maximum of the density on a bond between two like atoms of a non-metal or metalloid to those atoms.", "Electrons between the atoms, as in an electride, count as an atom's unless the density has a maximum there."], "structure": {"cell": {"a": 5.627, "c": 4.826}, "sites": [["Mg", "2c", "1/3", "2/3", 0.25], ["Rh", "6h", 0.8276, 0.6552, 0.25], ["B", "2a", 0, 0, 0]], "relaxed_in": "r²SCAN", "starting_structure": "a calculated one from the Alexandria database"}, "values": {"mean_charges_e": {"Mg": 1.61, "Rh": -0.63, "B": 0.29}, "mean_basin_volumes_Å3": {"Mg": 5.5, "Rh": 18.4, "B": 5.5}}, "ground_state": {"method": "r²SCAN", "program": "our DFT code", "energy_above_hull_meV_per_atom": 66, "magnetic_order": "none"}, "run_times": {"this_property": ["Our DFT code, r²SCAN single point with Bader charges (10 atoms, 810 k-points): 35 s on 4 vCPUs (Intel Xeon)."]}}